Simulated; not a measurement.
{"formula": "C12H9NO3", "space_group": "P-1", "property": "relaxed structure and formation energy", "method": {"name": "r²SCAN+rVV10", "program": "dft", "known_error": "On molecular and organic crystals with hydrogen in our tests, none with a Hubbard U, it put 14 formation energies 0.1 eV per atom below their measured enthalpies, and made volumes 5% too small, on average. Its competing phases and elements may have used any of our builds. Put on one zero, their energies agreed within 0.13 meV per atom in nine of ten, but about one magnetic run in fifty ended in another state."}, "notes": ["The hull is built from a list of measured and predicted phases of these elements, in the same method. Most of those were relaxed by a learned potential and then loosely by DFT, which in a few left the potential's cell as it was.", "The formation energy leaves out zero-point energy, which matters with so much hydrogen.", "The cohesive energy is relative to free atoms, and not to free molecules.", "An organic compound can lie far above the hull and still keep, since its bonds change only over high barriers.", "The groups are judged by their atoms' distances, and leave out bonds to metals.", "A label such as C1 counts that element's sites, in the structure's order.", "The formation energy is relative to graphite, H₂ molecules, O₂ molecules and N₂ molecules.", "Our list of phases has no other structure of this formula, so none was compared."], "caution": "Some of these results are doubtful; see the notes after them.", "structure": {"cell": {"a": 4.787, "b": 9.549, "c": 11.061, "alpha": 87.31, "beta": 77.94, "gamma": 81.27}, "sites": [["C", "2i", 0.02, 0.1996, 0.1849], ["C", "2i", 0.031, 1.0106, 0.6854], ["C", "2i", 0.0744, 0.1196, 0.2892], ["C", "2i", 0.1462, 0.8504, 0.8872], ["C", "2i", 0.195, 0.0576, 0.7607], ["C", "2i", 0.2297, 0.173, 0.3675], ["C", "2i", 0.2578, 0.9772, 0.862], ["C", "2i", 0.2664, 0.5927, 0.3357], ["C", "2i", 0.3569, 0.2242, 0.435], ["C", "2i", 0.3855, 0.6611, 0.4226], ["C", "2i", 0.4924, 0.2833, 0.5106], ["C", "2i", 0.5071, 0.5179, 0.2344], ["H", "2i", -0.0146, 0.0733, 0.6057], ["H", "2i", 0.1069, 0.298, 0.1624], ["H", "2i", 0.126, 0.6711, 0.2914], ["H", "2i", 0.1333, 0.5146, 0.3829], ["H", "2i", 0.2795, 0.1569, 0.7394], ["H", "2i", 0.2907, 0.5247, 0.103], ["H", "2i", 0.3878, 0.0125, 0.9202], ["H", "2i", 0.3597, 0.5647, 0.7227], ["H", "2i", 0.3564, 0.4052, 0.812], ["O", "2i", 0.0665, 0.6669, 0.027], ["O", "2i", 0.3905, 0.4513, 0.1492], ["O", "2i", 0.3877, 0.7959, 0.0473], ["N", "2i", 0.2052, 0.7656, 0.9942]], "relaxed_in": "r²SCAN+rVV10", "before_relaxation": {"source": "a measured one from the Crystallography Open Database", "space_group": "P-1", "cell": {"a": 4.916, "b": 9.898, "c": 11.311, "alpha": 88.78, "beta": 78.35, "gamma": 82.91}, "sites": [["C", "2i", 0.0084, 0.2013, 0.1916], ["C", "2i", 0.0436, 0.999, 0.6862], ["C", "2i", 0.0591, 0.1258, 0.2921], ["C", "2i", 0.1516, 0.8494, 0.8801], ["C", "2i", 0.2003, 0.0465, 0.7607], ["C", "2i", 0.2139, 0.179, 0.3717], ["C", "2i", 0.2568, 0.972, 0.8585], ["C", "2i", 0.2769, 0.6012, 0.3323], ["C", "2i", 0.336, 0.2262, 0.4383], ["C", "2i", 0.407, 0.6672, 0.4182], ["C", "2i", 0.4756, 0.2826, 0.5153], ["C", "2i", 0.4919, 0.5285, 0.2336], ["H", "2i", 0.0061, 0.051, 0.6205], ["H", "2i", 0.0804, 0.2836, 0.1736], ["H", "2i", 0.1583, 0.6694, 0.297], ["H", "2i", 0.1597, 0.5365, 0.3751], ["H", "2i", 0.2686, 0.1299, 0.7446], ["H", "2i", 0.291, 0.545, 0.103], ["H", "2i", 0.3635, 0.0036, 0.9088], ["H", "2i", 0.3858, 0.5379, 0.7311], ["H", "2i", 0.3947, 0.4064, 0.811], ["O", "2i", 0.0772, 0.6727, 0.0147], ["O", "2i", 0.3649, 0.4616, 0.1532], ["O", "2i", 0.3792, 0.8027, 0.0391], ["N", "2i", 0.2072, 0.7704, 0.985]]}}, "values": {"formation_energy_eV_per_atom": 0.029, "energy_above_hull_meV_per_atom": 474, "cohesive_energy_eV_per_atom": 5.05, "band_gap_eV": 1.68, "gap_is_direct": true, "least_direct_gap_eV": 1.68, "density_g_per_cm3": 1.46, "volume_Å3_per_atom": 9.77, "magnetic_order": "none", "covalent_groups_of_non_metals_per_formula_unit": {"C12H9NO3": 1}, "dimensions_of_bonding": 0, "is_polar": false, "nearest_neighbours_Å": {"H–O": 0.97, "C–H": 1.08, "C–C": 1.22, "O–N": 1.22}, "neighbours": {"C1, C2, C5 and C7": "1 H at 1.08 Å and 2 C at 1.38 to 1.41 Å (C–C–C 118 to 121°)", "C3": "3 C (1 at 1.40 and 2 at 1.41 Å)", "C4": "2 C at 1.38 and 1.39 Å and 1 N at 1.46 Å", "C6 and C10": "2 C (1 at 1.22 and 1 at 1.41 to 1.44 Å) (175 to 177° apart)", "C8": "2 H at 1.10 Å (107° apart) and 2 C at 1.44 and 1.54 Å (C–C–C 111°)", "C9 and C11": "2 C at 1.22 to 1.35 Å (179° apart)", "C12": "2 H at 1.09 and 1.10 Å (109° apart), 1 O at 1.41 Å and 1 C at 1.54 Å (O–C–C 111°)", "H1, H2, H3, H4, H5, H7, H8 and H9": "1 C at 1.08 to 1.10 Å", "H6": "1 O at 0.97 Å, facing 1 O at 1.88 Å (O–H···O 174°)", "O1 and O3": "1 N at 1.22 to 1.23 Å", "O2": "1 H at 0.97 Å and 1 C at 1.41 Å", "N": "2 O at 1.22 and 1.23 Å (123° apart) and 1 C at 1.46 Å"}, "lowest_mixture_of_other_formulas": [{"formula": "C", "share_of_atoms": 0.48}, {"formula": "NH3·H2O", "space_group": "Pbca", "share_of_atoms": 0.28, "formation_energy_eV_per_atom": -0.675}, {"formula": "H2O", "space_group": "R-3", "share_of_atoms": 0.24, "formation_energy_eV_per_atom": -1.067, "structure_is_from": "the Materials Project"}], "energy_above_that_mixture_meV_per_atom": 474}, "measured": ["Measured at 291 K: a = 4.916 Å, b = 9.898 Å, c = 11.311 Å, α = 88.78°, β = 78.35° and γ = 82.91° (Wang et al., Organic & biomolecular chemistry, 2015; COD 7154395). The relaxed volume is 8.7% smaller. In the measured cell, the relaxed fractional coordinates put every atom but H within 0.16 Å of its measured place, and every H within 0.31 Å. A measured place of H is often rough, above all where it was found with X-rays, which hardly see H and put it too near the atom that it is bonded to."], "notes_on_the_results": {"notes": ["DFT reaches this structure both by itself and after a learned potential has taken the relaxation's first steps. No distortion of lower symmetry was looked for, except any that an order of spins or orbitals brings, so the crystal may be unstable against one.", "Its volume ends 9% smaller than in the measured structure from which it began. The calculation leaves out thermal and zero-point expansion.", "The strongest bonds, judged by their lengths, form separate C₁₂H₉O₃N groups, and the shortest contact between those is H–O at 1.88 Å. Between atoms other than H it is O–O at 2.85 Å.", "No moments survive from a start with parallel spins.", "The band gap is direct, at the zone-boundary point k = (0.5, 0.5, 0.5). The conduction bands are as low at the zone-boundary point k = (0.5, 0.5, 0), to within 0.01 eV. Here k is in the reciprocal axes of the conventional cell.", "In our tests on crystals of molecules, so narrow a gap in r²SCAN+rVV10 was typically 25 to 40% narrower than HSE06's, which may itself be too narrow."]}, "run_times": {"relaxation_and_ground_state": ["The learned potential PET-MAD, first guess at the structure, which DFT may not use (50 atoms): 35 s on 4 vCPUs (AMD EPYC).", "r²SCAN+rVV10 single point, 2 runs (50 atoms, 20 k-points, spin-polarised): 13 to 14 s each on 16 vCPUs (AMD EPYC).", "r²SCAN+rVV10 relaxation, 4 runs (50 atoms): from 10 s (20 k-points, 2 steps) to 33 s (20 k-points, 15 steps) on 16 vCPUs (AMD EPYC), summing to 98 s.", "r²SCAN+rVV10 single point with band energies, 3 runs (50 atoms, 20 k-points): from 10 s (bands at 15 k-points) to 19 s (bands at 92 k-points) on 16 vCPUs (AMD EPYC), summing to 46 s.", "Together these used 48 vCPU-minutes."]}}